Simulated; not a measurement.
{"formula": "Cs3Rb2IrO6", "space_group": "C2/m", "property": "relaxed structure and formation energy", "method": {"name": "r²SCAN", "program": "Our DFT code, and our DFT code for spin–orbit coupling, in r²SCAN's locally collinear form", "known_error": "On oxides and halides in our tests, it missed measured formation enthalpies by 0.07 eV per atom and volumes by 1% on average. Its competing phases and elements may have used any of our builds. Put on one zero, their energies agreed within 0.13 meV per atom in nine of ten, but about one magnetic run in fifty ended in another state."}, "notes": ["A learned potential took the relaxation's first steps, and DFT finished it. No distortion of lower symmetry was looked for, except any that an order of spins or orbitals brings, so the crystal may be unstable against one.", "The hull is built from a list of measured and predicted phases of these elements, in the same method. Most of those were relaxed by a learned potential and then loosely by DFT, which in a few left the potential's cell as it was.", "In our tests the cohesive energies of 22 transition metals missed by 0.4 eV per atom on average, and a compound carries its elements' errors in proportion.", "A label such as Cs1 counts that element's sites, in the structure's order.", "The formation energy is relative to bcc Cs, bcc Rb, fcc Ir and O₂ molecules.", "Our list of phases has no other structure of this formula, so none was compared.", "Without a U, r²SCAN can turn an insulating oxide or halide with moments into a metal.", "The magnetic orders were compared without spin–orbit coupling, which is strong on Ir, and can change which is lowest.", "r²SCAN can give a metal moments that are too large, or that the real one lacks, and can choose the wrong order."], "caution": "Some of these results are doubtful; see the notes after them.", "structure": {"cell": {"a": 6.746, "b": 11.601, "c": 6.708, "beta": 110.13}, "sites": [["Cs", "2a", 0, 0, 0], ["Cs", "4g", 0, 0.3317, 0], ["Rb", "4h", 0, 0.167, 0.5], ["Ir", "2d", 0, 0.5, 0.5], ["O", "4i", 0.3269, 0, 0.681], ["O", "8j", 0.1772, 0.3834, 0.6744]], "relaxed_in": "r²SCAN", "before_relaxation": {"source": "a calculated one from the Alexandria database", "space_group": "C2/m", "cell": {"a": 6.828, "b": 11.838, "c": 6.773, "beta": 109.45}, "sites": [["Cs", "2a", 0, 0, 0], ["Cs", "4g", 0, 0.3352, 0], ["Rb", "4h", 0, 0.1671, 0.5], ["Ir", "2d", 0, 0.5, 0.5], ["O", "4i", 0.3258, 0, 0.6811], ["O", "8j", 0.1766, 0.3836, 0.6753]]}}, "values": {"formation_energy_eV_per_atom": -1.281, "energy_above_hull_meV_per_atom": 9, "cohesive_energy_eV_per_atom": 3.59, "band_gap_eV": 0.0, "states_at_fermi_level_per_eV_per_atom": null, "unenhanced_sommerfeld_coefficient_mJ_per_K2_per_mol_of_atoms": null, "density_g_per_cm3": 5.78, "volume_Å3_per_atom": 20.54, "magnetic_order": "ferromagnetic", "kind_of_order_is_decided_in_this_method": false, "net_moment_μB_per_formula_unit": 2.0, "formation_energy_with_spin_orbit_eV_per_atom": -1.292, "band_gap_with_spin_orbit_eV": 0.0, "states_at_fermi_level_with_spin_orbit_per_eV_per_atom": null, "dimensions_of_bonding": 3, "is_polar": false, "nearest_neighbours_Å": {"Ir–O": 1.91, "Cs–O": 2.83, "Rb–O": 2.85}, "neighbours": {"Cs1": "6 O (4 at 2.84 and 2 at 3.56 Å)", "Cs2": "6 O (2 at 2.83, 2 at 2.89 and 2 at 3.53 Å)", "Rb": "6 O (2 at 2.85, 2 at 2.86 and 2 at 2.87 Å)", "Ir": "6 O (4 at 1.91 and 2 at 1.95 Å) [IrO₆ octahedron]", "O1": "1 Ir at 1.95 Å, 3 Cs (2 at 2.83 and 1 at 3.56 Å) and 2 Rb at 2.87 Å", "O2": "1 Ir at 1.91 Å, 3 Cs (1 at 2.84, 1 at 2.89 and 1 at 3.53 Å) and 2 Rb at 2.85 and 2.86 Å"}, "shortest_distances_of_other_pairs_Å": {"Cs–Cs": 3.85, "Cs–Rb": 3.85, "Cs–Ir": 3.85, "Rb–Ir": 3.86, "Rb–Rb": 3.87}, "lowest_mixture_of_other_formulas": [{"formula": "Rb3IrO4", "space_group": "I4/mmm", "share_of_atoms": 0.444, "formation_energy_eV_per_atom": -1.363, "structure_is_from": "Alexandria"}, {"formula": "Cs2O2", "space_group": "Immm", "share_of_atoms": 0.333, "formation_energy_eV_per_atom": -1.144, "structure_is_from": "the Materials Project"}, {"formula": "Cs3IrO4", "space_group": "I4/mmm", "share_of_atoms": 0.222, "formation_energy_eV_per_atom": -1.366, "structure_is_from": "Alexandria"}], "energy_above_that_mixture_meV_per_atom": 9}, "notes_on_the_results": {"notes": ["The values with spin–orbit coupling rest on a further run, with no atom moved and the spins started along c. All the others leave it out. In our tests on six compounds, our DFT code and VASP differed by 0.01 eV per atom on average in the coupling's effect on the formation energy. The states vary steeply with energy near the Fermi level, so their average can be far from the density at that level itself.", "The magnetic order is undecided, since the lowest states are too close to rank with confidence.", "The spins' common axis was held where it started, and another may be lower in energy.", "With spin–orbit coupling, Ir's spin density can point many ways within each atom, and r²SCAN has no unique form for that. The run with it takes the locally collinear form, which follows the spin's direction at each point. The gap and Ir's spin can depend strongly on that choice, and on the code. The projected form, which is our DFT code's default and takes only the spin along one axis, tends to give narrower gaps, and the multicollinear form wider ones. None is known to be the most accurate. We haven't tested this form's energies or densities of states against another code.", "No value is given for the states at the Fermi level or the Sommerfeld coefficient, since the states vary too steeply with energy there for an average to describe them."]}, "run_times": {"relaxation_and_ground_state": ["The learned potential PET-MAD, first guess at the structure, which DFT may not use (12 atoms): 22 s on 4 vCPUs (AMD EPYC).", "Our DFT code, r²SCAN single point, 2 runs (12 atoms): 27 s (5×5×5 k-mesh, light settings) and 28 s (36 k-points, spin-polarised) on 4 vCPUs (Intel Xeon).", "Our DFT code, r²SCAN single point, 17 runs (spin-polarised): from 5 s (12 atoms, 5×5×5 k-mesh, light settings) to 72 s (24 atoms, 256 k-points) on 16 vCPUs, summing to 7.0 min.", "Our DFT code, r²SCAN relaxation, 3 runs (spin-polarised): from 17 s (24 atoms, 108 k-points, 4 steps) to 31 s (12 atoms, 180 k-points, 7 steps) on 16 vCPUs, summing to 67 s.", "Our DFT code, r²SCAN single point with band energies, 2 runs (12 atoms, 8×8×8 k-mesh, spin-polarised): 40 s (bands at 28 k-points) and 94 s (bands at 282 k-points) on 16 vCPUs (Intel Xeon).", "Our DFT code, r²SCAN single point (12 atoms, 100 k-points, with the density of states on a finer mesh, spin-polarised): 1.8 min on 4 vCPUs (Intel Xeon).", "Our DFT code, r²SCAN+SOC single point (12 atoms, 100 k-points, with the density of states on a finer mesh): 36 min on 4 vCPUs (Intel Xeon).", "Together these used 5.4 vCPU-hours."]}}